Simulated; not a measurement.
{"formula": "V3CrMn2", "space_group": "P4/mmm", "property": "magnetic ground state among collinear orders", "method": {"name": "r²SCAN", "program": "dft", "known_error": "On metals of V to Ni other than oxides and halides in our tests, it told rightly whether a magnet has a net moment or is an antiferromagnet in 82 of 96, made strong magnets' net moments 14% too large on average, and gave moments to 13 of 22 that have no magnetic order. Its competing phases and elements may have used any of our builds. Put on one zero, their energies agreed within 0.13 meV per atom in nine of ten, but about one magnetic run in fifty ended in another state."}, "notes": ["The moments are spins alone, and a site's is that within a sphere whose radius is about 0.4 of its atom's shortest bond.", "A label such as V1 counts that element's sites, in the structure's order.", "Moments that are too large can reverse the polarisation's sign, as they do in iron.", "r²SCAN puts the magnetic metals Cr, Fe and Co too low in energy beside many of their compounds, so one that has been made can seem unstable, most of all where that element is among its competing phases.", "In our tests r²SCAN made most magnetic metals' net moments too large, a few by over half. A weak moment can be several times too large, and even a large one may not be real.", "r²SCAN's large moments on V made several metals' volumes over 5% too large in our tests."], "caution": "Some of these results are doubtful; see the notes after them.", "structure": {"cell": {"a": 2.952, "c": 8.826}, "sites": [["V", "1a", 0, 0, 0], ["V", "2g", 0, 0, 0.3344], ["Cr", "1d", 0.5, 0.5, 0.5], ["Mn", "2h", 0.5, 0.5, 0.1663]], "relaxed_in": "r²SCAN", "starting_structure": "a calculated one from the Alexandria database"}, "values": {"magnetic_order": "ferrimagnetic", "kind_of_order_is_decided_in_this_method": true, "net_moment_μB_per_formula_unit": 0.83, "magnetisation_T": 0.13, "site_moments_μB": {"V1": -1.78, "V2": -1.51, "Cr": 1.78, "Mn": 2.35}, "spin_polarisation_at_fermi_level_percent": -47, "list_of_orders": [{"order": "the ground state's order (spins opposed in all of the Cr–V2 pairs at 2.55 Å and none of the Cr–Cr pairs at 2.95 Å)", "energy_meV_per_magnetic_atom": 0}, {"order": "no moments", "energy_meV_per_magnetic_atom": 132}, {"order": "spins opposed in half of the Cr–Cr pairs at 2.95 Å (no moment on V, 0.3 μB on Cr and no moment on Mn)", "energy_meV_per_magnetic_atom": 134}]}, "ground_state": {"method": "r²SCAN", "program": "dft", "energy_above_hull_meV_per_atom": 3}, "notes_on_the_results": {"notes": ["By their coarse meshes of k-points, the list's energies can be several meV off.", "The polarisation is averaged over about 0.1 eV, and is negative since it favours the minority spin.", "Spins are opposed in all of the Cr–V2 pairs at 2.55 Å and in all of the Mn–V1 pairs at 2.55 Å.", "This is the lowest state found from 43 collinear starts. The list's distances and energies, per V or Cr or Mn atom, are from rougher runs with fewer k-points, on the structure relaxed from parallel spins. Some spins of a parallel start turned over by themselves, so there is no relaxed parallel state to compare with."]}}